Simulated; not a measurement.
{"material": "Zn0.67Mg0.33O with Al on 12.5% of the cation sites and compensating vacancies on 6.25% of the cation sites, stress-free", "wanted": "its permittivity, stiffness and piezoelectric constants", "series": ["Zn0.67Mg0.33O with 2n Al on cation sites and n cation vacancies, in a cell of 48 formula units, stress-free: the number n changes", "Zn0.67Mg0.33O with 6 X on cation sites and 3 cation vacancies, in a cell of 48 formula units, stress-free: the element X changes"], "method": "Plane-wave PAW DFT in our DFT code, at 0 K, in a neutral periodic cell of 48 formula units, Zn23Mg16Al6O48, with a smooth cutoff centred at 570 eV (510 in HSE06). Structures were searched with the learned potential PET-MAD, and relaxed on the forces of r²SCAN+rVV10. The cations are in one fixed quasi-random arrangement. Vacancies and guest anions are on the lowest sites that a search of the stress-free phase found. The cell's a and c are relaxed, and it keeps its hexagonal shape. Values in r²SCAN, PBEsol, LDA and HSE06 are each relaxed again in that functional, on its own lattice. Gaps are between the last filled and the first empty level on four k-points that include Γ, after a search for lower electronic states. Optical permittivities and Born charges are by perturbation theory, on k-points that our DFT code refines. The ions' harmonic response, the stiffness and the Berry phases are by finite differences on a shifted 2×2×2 k-mesh, and in HSE06 on those four points.", "definitions": "Permittivities are relative and at fixed strain, stiffnesses are at fixed field, and piezoelectric constants are the proper ones. All are those of one domain, with no part from moving walls, hopping defects or a change of phase. Axis 3 is c, from a cation to the anion that it bonds along c, and the tensors are averaged about it. d33f = e33/C33 and e31f = e31 − e33·C13/C33 are a clamped film's, kt² = e33²/(e33² + ε₀·ε33·C33), and the sound speed is the longitudinal one at open circuit. The effective polar frequency is that at which one vibration with all the Born charges' strength would give the ions' part of the permittivity. The shifts are means along axis 3, for a field or a strain along it, and linearity is tested only there. Coordinations are Hoppe's effective ones.", "known_errors": ["Mean errors of r²SCAN+rVV10 against measurements at room temperature, with marks that were set beforehand: undoped wurtzites' stiffness, 5% on 15 values (mark 10%); undoped wurtzites' piezoelectric constants, 17% on 6 values (mark 20%); undoped wurtzites' static permittivity, 8% on 5 values (mark 15%); d33 in wurtzite alloys other than AlScN, 57% on 4 values (mark 30%), which misses; their gain in d33, 37% on 6 changes with doping (mark 50%); wurtzites' optical permittivity, 12% on 11 values (mark 10%) and 37% on 5 changes with doping (mark 50%), which misses.", "For ZnO and its alloys alone, the sizes were off by these amounts: static permittivity +12 to +18% (2 values); constants e +9 to +43% (3 values); constants d +71 to +122% (2 values); stiffness −19 to +14% (5 values); optical permittivity +13 to +20% (7 values).", "Most alloys' measured values are films' or resonators', and laboratories differ by up to about half, so that error may not all be the method's. Strained films, GaN's piezoelectric constants and hosts other than AlN, GaN and ZnO weren't checked against measurements.", "Against denser k-meshes, in three alloys, the semilocal permittivities, stiffnesses and e33 moved by 0.2% at most, and the shears' e by under 2%.", "In 8 polar cells VASP, along our DFT code's patterns of shifts, differed on average by 12.6% in the ions' part of ε33, 1.2% in e33 and 0.3% in C33.", "In 12 nitride alloys, the standard deviation between two or three quasi-random arrangements was 0 to 8% in e33, 1 to 12% in d33f and 0 to 5% in ε33."], "phases": {"wurtzite": {"static_permittivity_33": {"r²SCAN+rVV10": 8.67, "r²SCAN": 8.7, "PBEsol": 9.3, "LDA": 8.9, "HSE06": 8.51}, "static_permittivity_11": {"r²SCAN+rVV10": 7.02, "r²SCAN": 7.09, "PBEsol": 7.64, "LDA": 7.28, "HSE06": 6.89}, "optical_permittivity_33": {"r²SCAN+rVV10": 3.43, "r²SCAN": 3.4, "PBEsol": 3.8, "LDA": 3.73, "HSE06": 3.17}, "optical_permittivity_11": {"r²SCAN+rVV10": 3.36, "r²SCAN": 3.33, "PBEsol": 3.7, "LDA": 3.64, "HSE06": 3.12}, "e33_C_per_m2": {"r²SCAN+rVV10": 1.64, "r²SCAN": 1.55, "PBEsol": 1.56, "LDA": 1.65, "HSE06": 1.47}, "e31_C_per_m2": {"r²SCAN+rVV10": -0.62, "r²SCAN": -0.59, "PBEsol": -0.59, "LDA": -0.63, "HSE06": -0.55}, "e15_C_per_m2": {"r²SCAN+rVV10": -0.43, "r²SCAN": -0.41, "PBEsol": -0.42, "LDA": -0.45, "HSE06": -0.39}, "d33_pm_per_V": {"r²SCAN+rVV10": 20.9, "r²SCAN": 18.4, "PBEsol": 19.8, "LDA": 20.8, "HSE06": 16.1}, "d31_pm_per_V": {"r²SCAN+rVV10": -8.5, "r²SCAN": -7.6, "PBEsol": -8.2, "LDA": -8.6, "HSE06": -6.6}, "d15_pm_per_V": {"r²SCAN+rVV10": -10.0, "r²SCAN": -9.4, "PBEsol": -10.3, "LDA": -10.6, "HSE06": -8.2}, "d33f_pm_per_V": {"r²SCAN+rVV10": 10.63, "r²SCAN": 9.82, "PBEsol": 10.41, "LDA": 10.47, "HSE06": 9.1}, "e31f_C_per_m2": {"r²SCAN+rVV10": -1.61, "r²SCAN": -1.47, "PBEsol": -1.49, "LDA": -1.63, "HSE06": -1.33}, "thickness_coupling_kt2_percent": {"r²SCAN+rVV10": 18.5, "r²SCAN": 16.6, "PBEsol": 16.5, "LDA": 18.0, "HSE06": 15.1}, "C33_GPa": {"r²SCAN+rVV10": 155, "r²SCAN": 158, "PBEsol": 150, "LDA": 158, "HSE06": 161}, "C11_GPa": {"r²SCAN+rVV10": 191, "r²SCAN": 190, "PBEsol": 179, "LDA": 193, "HSE06": 192}, "C12_GPa": {"r²SCAN+rVV10": 109, "r²SCAN": 105, "PBEsol": 100, "LDA": 111, "HSE06": 101}, "C13_GPa": {"r²SCAN+rVV10": 93, "r²SCAN": 89, "PBEsol": 86, "LDA": 95, "HSE06": 86}, "C44_GPa": {"r²SCAN+rVV10": 43, "r²SCAN": 44, "PBEsol": 41, "LDA": 42, "HSE06": 47}, "sound_speed_along_c_km_per_s": {"r²SCAN+rVV10": 6.67, "r²SCAN": 6.69, "PBEsol": 6.51, "LDA": 6.63, "HSE06": 6.72}, "gap_eV": {"r²SCAN+rVV10": 1.95, "r²SCAN": 1.97, "PBEsol": 1.38, "LDA": 1.49, "HSE06": 3.12}, "lattice_constants_A": {"r²SCAN+rVV10": [3.223, 5.082], "r²SCAN": [3.23, 5.104], "PBEsol": [3.231, 5.108], "LDA": [3.193, 5.045], "HSE06": [3.237, 5.116]}, "what_explains_them_in_r²SCAN+rVV10": {"c_over_a": 1.577, "mean_u": 0.3899, "least_and_most_buckling_of_a_column_A": [0.22, 0.69], "volume_per_cation_site_A3": 22.86, "density_g_per_cm3": 4.272, "by_element": {"Zn": {"coordination": 3.9, "bond_A": 1.967, "bader_charge_e": 1.28, "born_charge_11_33_e": [1.97, 2.03], "shift_against_O_pm_per_MV_per_cm": 0.36, "shift_against_O_pm_per_percent_of_strain": 1.55}, "Mg": {"coordination": 4.0, "bond_A": 1.96, "bader_charge_e": 1.74, "born_charge_11_33_e": [1.89, 1.97], "shift_against_O_pm_per_MV_per_cm": 0.36, "shift_against_O_pm_per_percent_of_strain": 1.53}, "Al": {"coordination": 3.9, "bond_A": 1.78, "bader_charge_e": 2.57, "born_charge_11_33_e": [2.61, 2.69], "shift_against_O_pm_per_MV_per_cm": 0.28, "shift_against_O_pm_per_percent_of_strain": 0.96}, "O": {"coordination": 3.6, "bond_A": 1.925, "bader_charge_e": -1.51, "born_charge_11_33_e": [-1.9, -1.97]}}, "largest_shear_stress_that_the_held_shape_leaves_GPa": 0.8, "vacancies'_and_guest_anions'_sites": [{"what": "cation vacancy", "bonded_sites": ["O", "O", "O", "O"], "nearest_dopant_A": 3.1, "nearest_vacancy_A": 4.5}, {"what": "cation vacancy", "bonded_sites": ["O", "O", "O", "O"], "nearest_dopant_A": 3.1, "nearest_vacancy_A": 4.5}, {"what": "cation vacancy", "bonded_sites": ["O", "O", "O", "O"], "nearest_dopant_A": 3.1, "nearest_vacancy_A": 4.5}], "effective_polar_frequency_11_33_per_cm": [447, 386], "ions'_part_of_the_permittivity_33": {"linear": 5.24, "between fields of ±1 MV/cm": 5.24}, "with_the_ions_clamped": {"e33_C_per_m2": -0.37, "C33_GPa": 295}, "ions'_part_of_e33_C_per_m2": {"linear": 2.01, "between strains of ±0.5%": 2.01}}}}, "changes": {"from": "ZnO with Mg on 33.3% of the cation sites, stress-free", "the wurtzite phase's static permittivity along c": {"r²SCAN+rVV10": 0.45, "r²SCAN": 0.38, "PBEsol": 0.28, "LDA": 0.41, "HSE06": 0.45, "methods_agree_on_the_sign": "yes"}, "the wurtzite phase's e33, in C/m²": {"r²SCAN+rVV10": 0.19, "r²SCAN": 0.16, "PBEsol": 0.18, "LDA": 0.2, "HSE06": 0.16, "methods_agree_on_the_sign": "yes"}, "the wurtzite phase's d33 with its plane clamped, in pm/V": {"r²SCAN+rVV10": 3.28, "r²SCAN": 2.78, "PBEsol": 3.15, "LDA": 3.45, "HSE06": 2.45, "methods_agree_on_the_sign": "yes"}, "the wurtzite phase's thickness coupling kt², in %": {"r²SCAN+rVV10": 5.7, "r²SCAN": 4.9, "PBEsol": 5.3, "LDA": 6.1, "HSE06": 4.2, "methods_agree_on_the_sign": "yes"}, "the wurtzite phase's C33, in GPa": {"r²SCAN+rVV10": -42, "r²SCAN": -39, "PBEsol": -40, "LDA": -48, "HSE06": -37, "methods_agree_on_the_sign": "yes"}}, "r²SCAN+rVV10_structure_of_the_wurtzite_phase": {"cell_A": [[9.668, 0.0, 0.0], [0.0, 11.164, 0.0], [0.0, 0.0, 10.164]], "fractional_positions": {"Zn": "0.9969 0.0038 0.9832; 0.1681 0.2428 0.0009; 0.0015 0.1661 0.2461; 0.0017 0.0033 0.5074; 0.1633 0.9177 0.2494; 0.9915 0.6623 0.7432; 0.1624 0.9145 0.7484; 0.3311 0.1686 0.2569; 0.5012 0.4156 0.2644; 0.5069 0.2536 0.5070; 0.3372 0.4997 0.0053; 0.4985 0.7497 0.9942; 0.5009 0.9183 0.2500; 0.5036 0.7468 0.5037; 0.4995 0.9089 0.7479; 0.8328 0.2431 0.9976; 0.6715 0.1671 0.2545; 0.6666 0.9987 0.5037; 0.8424 0.2585 0.5125; 0.6720 0.1685 0.7503; 0.8344 0.9162 0.2457; 0.6830 0.5090 0.5139; 0.8345 0.9111 0.7427", "Mg": "0.1635 0.4196 0.2567; 0.0009 0.4977 0.9855; 0.1606 0.7498 0.9961; 0.1598 0.7500 0.4999; 0.3318 0.0010 0.9983; 0.4995 0.2520 0.0040; 0.3328 0.9980 0.5025; 0.3289 0.1666 0.7490; 0.5046 0.4223 0.7459; 0.3317 0.6686 0.2506; 0.3279 0.4999 0.5038; 0.3313 0.6669 0.7522; 0.6674 0.9996 0.9944; 0.8369 0.4177 0.2579; 0.8306 0.7469 0.9898; 0.6663 0.6658 0.2302", "Al": "0.1679 0.2551 0.5052; 0.1650 0.4126 0.7526; 0.9968 0.6683 0.2469; 0.8305 0.4154 0.7550; 0.6634 0.4984 0.0033; 0.8339 0.7507 0.4916", "O": "0.9986 0.9996 0.1890; 0.1680 0.2554 0.1945; 0.0176 0.1747 0.4481; 0.1818 0.3989 0.4420; 0.9990 0.9924 0.6921; 0.1825 0.2716 0.6786; 0.0006 0.1711 0.9549; 0.1748 0.4131 0.9310; 0.0002 0.5151 0.1888; 0.1522 0.7403 0.1935; 0.9864 0.6900 0.4183; 0.1672 0.9166 0.4409; 0.9988 0.4809 0.7396; 0.1627 0.7419 0.6917; 0.9970 0.6650 0.9394; 0.1673 0.9149 0.9452; 0.3312 0.0023 0.1933; 0.4998 0.2506 0.1984; 0.3215 0.1715 0.4559; 0.5044 0.4254 0.4571; 0.3314 0.0005 0.6942; 0.4976 0.2527 0.6998; 0.3373 0.1682 0.9416; 0.5132 0.4229 0.9457; 0.3338 0.4996 0.1973; 0.4955 0.7513 0.1939; 0.3276 0.6649 0.4420; 0.4998 0.9172 0.4425; 0.3165 0.4947 0.7019; 0.4893 0.7479 0.6897; 0.3283 0.6647 0.9460; 0.4989 0.9164 0.9446; 0.6688 0.0002 0.1891; 0.8357 0.2541 0.1934; 0.6722 0.1663 0.4482; 0.8278 0.4158 0.4419; 0.6653 0.0006 0.6963; 0.8263 0.2678 0.7030; 0.6623 0.1677 0.9464; 0.8157 0.4242 0.9393; 0.6682 0.4908 0.1803; 0.8471 0.7431 0.1871; 0.6825 0.6753 0.4301; 0.8313 0.9065 0.4411; 0.6826 0.4908 0.7042; 0.8458 0.7499 0.6621; 0.6649 0.6526 0.9863; 0.8299 0.9118 0.9390"}}, "run_times": ["one phase's search with PET-MAD, and its r²SCAN+rVV10 relaxations in our DFT code, 2 runs (93 atoms): 619 to 2,092 s each on 4 vCPUs (AMD EPYC).", "r²SCAN+rVV10 relaxations and responses to fields and strains, for 1 phase, in our DFT code (93 atoms): 5,258 s on 16 vCPUs (Intel Xeon).", "the phases relaxed again in r²SCAN, in our DFT code, with steps from PET-MAD (93 atoms): 59 s on 8 vCPUs (Intel Xeon).", "r²SCAN relaxations and responses to fields and strains, for 1 phase, in our DFT code (93 atoms): 4,075 s on 16 vCPUs (Intel Xeon).", "the phases relaxed again in PBEsol, in our DFT code, with steps from PET-MAD (93 atoms): 64 s on 8 vCPUs (Intel Xeon).", "PBEsol relaxations and responses to fields and strains, for 1 phase, in our DFT code (93 atoms): 1,933 s on 16 vCPUs (AMD EPYC).", "the phases relaxed again in LDA, in our DFT code, with steps from PET-MAD (93 atoms): 62 s on 8 vCPUs (Intel Xeon).", "LDA relaxations and responses to fields and strains, for 1 phase, in our DFT code (93 atoms): 4,831 s on 16 vCPUs (Intel Xeon).", "HSE06 relaxations and responses to fields and strains, for 1 phase, in our DFT code (93 atoms): 7,988 s on 16 vCPUs (AMD EPYC)."]}